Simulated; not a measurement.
{"formula": "Cd4Al6O12Se", "space_group": "I-43m", "property": "band gap under pressure", "method": {"name": "r²SCAN, from cells of slightly less and more volume with the shape and atoms relaxed, at 0 K", "program": "dft", "known_error": "In our tests of r²SCAN on nine mostly stiff crystals without moments, the gap's dE/d ln V was on average 1.0 eV from the measured one and its dE/dP 7 meV per GPa, though a soft crystal's error per GPa can be many times that."}, "notes": ["The remaining notes are on the crystal's structure and ground state.", "The gap in r²SCAN is typically 20 to 30% too narrow, by our tests."], "values": {"gap_slope_with_pressure_meV_per_GPa": 45.5, "gap_slope_with_log_volume_eV": -4.91, "least_direct_gap_slope_with_log_volume_eV": -5.3, "hydrostatic_bulk_modulus_GPa": 108}, "structure": {"cell": {"a": 8.896}, "sites": [["Cd", "8c", 0.1713, 0.1713, 0.1713], ["Al", "12d", 0.25, 0.5, 0], ["O", "24g", 0.1416, 0.1416, 0.4157], ["Se", "2a", 0, 0, 0]], "relaxed_in": "r²SCAN", "starting_structure": "a guess, made by putting other elements into another crystal's structure, and relaxing or resizing it with learned potentials"}, "ground_state": {"method": "r²SCAN", "program": "dft", "energy_above_hull_meV_per_atom": 0, "band_gap_eV": 3.22, "magnetic_order": "none"}, "notes_on_the_results": {"notes": ["With 2% less and more volume (steps of 0.02 in ln V), and the shape and atoms relaxed, the pressure changes by +2.26 and −2.06 GPa, which is a bulk modulus of 108 GPa.", "The r²SCAN gap changes by +96 meV when squeezed and by −101 meV when stretched, so dE/d ln V is −4.91 eV and dE/dP is 45.5 meV per GPa.", "The least direct gap changes by +104 meV when squeezed and by −108 meV when stretched, so its dE/d ln V is −5.30 eV and its dE/dP is 49.2 meV per GPa."]}, "run_times": {"this_property": ["r²SCAN relaxation in a fixed cell, 3 runs (23 atoms, 5×5×5 k-mesh): from 11 s to 22 s (both of those: 4 steps) on 16 vCPUs (Intel Xeon), summing to 50 s.", "r²SCAN single point with band energies, 3 runs (23 atoms, 3×3×3 k-mesh, bands at 9 k-points): 13 to 14 s each on 4 vCPUs (Intel Xeon), summing to 40 s.", "Together these used 16 vCPU-minutes."]}}